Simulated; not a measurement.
{"formula": "BiFeTaO6", "space_group": "P4_2nm", "property": "lattice thermal conductivity", "of": {"temperature_K": 300}, "method": {"name": "harmonic phonons by finite displacements in r²SCAN+U", "program": "Our DFT code for the forces and phonopy 4.13 for the interpolation, with our own scripts for the force constants and sums", "known_error": "In our tests of r²SCAN, 11 of 136 crystals with a measured structure had an imaginary mode, and in 7 crystals whose lowest mode was at 20i to 73i cm⁻¹, VASP's lay within 9 cm⁻¹ of it."}, "notes": ["Its magnetic state has less symmetry than its space group, as has any distortion that comes with it, which can split modes, and where it makes two kinds of one named point, the softer is listed.", "The electrons are smeared by 0.15 eV, which weakens any anomaly that comes from the Fermi surface.", "r²SCAN can invent an imaginary mode in a magnetic metal: in our test it gave a stable ferromagnet (hcp Co) a large one, in two programs.", "The k-points can move a metal's low modes far: in our tests a denser mesh raised one by half in one metal, and made a large imaginary one real in another.", "The vibrations are calculated without spin–orbit coupling, which can shift them with such heavy atoms.", "The remaining notes are on the crystal's structure and ground state.", "r²SCAN+U can choose the wrong magnetic order, or give one to a crystal that really has none."], "caution": "Some of these results are doubtful; see the notes after them.", "values": {"conductivity_W_per_m_K": null}, "structure": {"cell": {"a": 4.801, "c": 9.684}, "sites": [["Bi", "2a", 0, 0, 0], ["Fe", "2a", 0, 0, 0.3277], ["Ta", "2a", 0, 0, 0.6677], ["O", "4c", 0.1769, 0.1769, 0.4976], ["O", "4c", 0.203, 0.203, 0.8097], ["O", "4c", 0.2055, 0.2055, 0.1755]], "relaxed_in": "r²SCAN+U (U = 2.5 eV on Fe)", "starting_structure": "a calculated one from the Alexandria database"}, "ground_state": {"method": "r²SCAN+U", "program": "our DFT code", "energy_above_hull_meV_per_atom": 107, "magnetic_order": "antiferromagnetic"}, "notes_on_the_results": {"notes": ["No conductivity was calculated, since the Boltzmann equation needs every phonon to be real.", "The imaginary modes weren't calculated again with more k-points, although too few can make one where the bands are steep.", "There are imaginary modes at 4 of the 8 wavevectors that were calculated. The lowest calculated mode is 362i cm⁻¹ at R. It has 95% of its kinetic energy on O. O moves furthest. So the crystal, as calculated, would distort at 0 K.", "The remaining notes are on the crystal's structure and ground state.", "The crystal comes out as a metal with its U, which suits insulators: a U favours moments, and an order of charges or orbitals that would open a gap can be missed."]}, "run_times": {"this_property": ["Our DFT code, r²SCAN+U single point, 244 runs (spin-polarised): from 40 s (36 atoms, 96 k-points) to 5.1 min (72 atoms, 48 k-points) on 16 vCPUs (AMD EPYC), summing to 9.8 h.", "phonopy, phonon spectrum and thermal properties from given force constants (18 atoms): 2 s on 4 vCPUs (AMD EPYC).", "phonopy, phonon density of states from given force constants (18 atoms): 2 s on 4 vCPUs (AMD EPYC).", "Together these used 157 vCPU-hours."]}}